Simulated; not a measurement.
{"formula": "La5In2Si2", "space_group": "Cmce", "property": "Bader charges", "method": {"name": "r²SCAN, with Bader's analysis of the density", "program": "our DFT code", "known_error": "In our tests on over 100 crystals, our DFT code's and VASP's mean charges of an element differed by 0.01 e in the median, and by about 0.3 e at most, in perchlorates, where our DFT code's match a calculation with all the electrons."}, "notes": ["Sites are numbered by element in the order of the structure's list, and are given only where an element's atoms differ by 0.05 e or more.", "A Bader charge is not an oxidation state: in a salt it's usually smaller, and in an alloy it also counts how the atoms share the space.", "Our own script averages the atoms' charges, and gives any maximum of the density on a bond between two like atoms of a non-metal or metalloid to those atoms.", "Electrons between the atoms, as in an electride, count as an atom's unless the density has a maximum there.", "The remaining notes are on the crystal's structure and ground state.", "r²SCAN can give a metal moments that are too large, or that the real one lacks, and can choose the wrong order."], "values": {"mean_charges_e": {"La": 1.2, "In": -1.39, "Si": -1.61}, "charges_of_unlike_sites_e": {"La1": 1.03, "La2": 1.25}, "mean_basin_volumes_Å3": {"La": 26.3, "In": 40.7, "Si": 30.5}}, "structure": {"cell": {"a": 16.592, "b": 8.081, "c": 8.176}, "sites": [["La", "4a", 0, 0, 0], ["La", "16g", 0.1276, 0.191, 0.3188], ["In", "8d", 0.2203, 0, 0], ["Si", "8f", 0, 0.1056, 0.6092]], "relaxed_in": "r²SCAN", "starting_structure": "a calculated one from the Alexandria database"}, "ground_state": {"method": "r²SCAN", "program": "our DFT code", "energy_above_hull_meV_per_atom": 56, "magnetic_order": "antiferromagnetic"}, "run_times": {"this_property": ["Our DFT code, r²SCAN single point with Bader charges, 2 runs (36 atoms, 100 k-points, spin-polarised): 4.1 to 9.4 min each on 16 vCPUs."]}}